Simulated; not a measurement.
{"formula": "BiCoSe", "space_group": "P2_13", "property": "elastic stiffness", "method": {"name": "r²SCAN, from the stresses under strains of about 1% with the atoms relaxed, at 0 K", "program": "dft", "known_error": "In our tests of r²SCAN on semiconductors and insulators without moments, the bulk modulus was typically 6% from the measured one (167 crystals), and the shear modulus 4%, mostly too high (57). The strained cells have tetrahedra with Blöchl's correction."}, "notes": ["The constants are the independent ones, in Voigt's notation.", "The first three moduli are a polycrystal's, as Hill's means of Reuss's and Voigt's bounds, and they give the sound speeds and the Debye temperature. The hydrostatic bulk modulus is a single crystal's, in the limit of zero pressure. The minimum conductivity is Cahill's estimate of what vibrations alone would carry in the same solid fully disordered, at high temperature, and isn't the crystal's.", "An elastically stable crystal can still have unstable vibrations.", "The values leave out spin–orbit coupling.", "The remaining notes are on the crystal's structure and ground state.", "Without spin–orbit coupling, the gap in r²SCAN of a compound of Pb, Bi or Po can be far wider than the real one, as it is in PbTe and Bi₂Te₃.", "With spin–orbit coupling a gap in r²SCAN is usually too narrow, so it needn't be nearer the real one than the gap without.", "r²SCAN puts the magnetic metals Cr, Fe and Co too low in energy beside many of their compounds, so this crystal's energy above the hull may be too high."], "caution": "The crystal's structure or ground state is in some doubt; see the notes after the results.", "structure": {"cell": {"a": 6.133}, "sites": [["Bi", "4a", 0.3658, 0.3658, 0.3658], ["Co", "4a", 0.0172, 0.0172, 0.0172], ["Se", "4a", 0.6257, 0.6257, 0.6257]], "relaxed_in": "r²SCAN", "starting_structure": "a calculated one from the Alexandria database"}, "values": {"bulk_modulus_GPa": 101, "shear_modulus_GPa": 70.7, "young_modulus_GPa": 172, "poisson_ratio": 0.22, "elastically_stable": true, "elastic_constants_GPa": {"C11": 214, "C12": 44.2, "C44": 62.5}, "density_g_per_cm3": 9.99, "hydrostatic_bulk_modulus_GPa": 101, "bulk_modulus_bounds_GPa": [101, 101], "shear_modulus_bounds_GPa": [69.9, 71.4], "universal_anisotropy_index": 0.11, "bulk_over_shear_modulus": 1.42, "young_moduli_along_x_y_z_GPa": [199, 199, 199], "linear_compressibilities_along_x_y_z_per_TPa": [3.31, 3.31, 3.31], "longitudinal_sound_speed_km_per_s": 4.42, "transverse_sound_speed_km_per_s": 2.66, "mean_sound_speed_km_per_s": 2.94, "debye_temperature_K": 327, "minimum_lattice_thermal_conductivity_W_per_m_K": 0.75}, "ground_state": {"method": "r²SCAN", "program": "dft", "energy_above_hull_meV_per_atom": 115, "magnetic_order": "none"}, "notes_on_the_results": {"notes": ["The remaining notes are on the crystal's structure and ground state.", "Learned potentials relaxed some other structures of this formula and put them higher, and DFT didn't calculate them, so one may still be lower."]}, "run_times": {"this_property": ["r²SCAN relaxation in a fixed cell for the elastic constants, 2 runs (12 atoms, 11×11×11 k-mesh): 76 s (7 steps) and 2.5 min (4 steps) on 16 vCPUs."]}}